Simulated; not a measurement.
{"subject": "Segregation of N to the coincidence interface of Mo(110) with N-terminated TiN(111)", "series": ["Guests at the coincidence interface of Mo(110) with N-terminated TiN(111), in which the guest changes", "N at the interfaces of Mo (bcc), in which the other material or the faces that meet changes"], "method": "Plane-wave PAW r²SCAN, at a cutoff of 510 eV, with no spin–orbit coupling, zero-point energy or entropy. The periodic cell has 174 sites and one guest for every 0.98 nm² of the interface, 7.7 Å from its images. Its size is fixed, and its second interface, whose atoms are held, is 12.5 Å away across the Mo. The learned potential PET-MAD proposed forms at the interface from 102 starts. r²SCAN relaxed 8 of those forms, mostly the likeliest to be lowest. The perfect crystal, in a cell of 128 sites, was searched likewise. The starts had the guest both on sites and in holes, and an atom that it replaces goes to the perfect crystal. A guest beside a vacancy wasn't tried, and a large one may lie lower there. Nor was it tried on the sites of the TiN or inside that, where it may lie lower. Relaxations ran to 0.015 eV/Å, looser than the program's default, on 4 k-points with a Gaussian smearing of 0.25 eV. Each energy is a single point on 27 k-points, at a smearing of 0.15 eV, with a search for lower electronic states, extrapolated to no smearing. In those the program solves a few k-points and interpolates to the rest, which isn't its default, and the search's trials take a coarser mesh. The other cells' meshes are about as dense. The other methods are such single points on r²SCAN's lowest structures, scaled to their own volume of Mo: PBEsol (480 eV, lengths × 0.9932) and RPBE (480 eV, lengths × 1.008). Neighbours are an element's atoms up to 1.25 times as far as its nearest. A segregation energy is a form's energy less that of the guest's lowest form in the perfect crystal, so a negative one means that the interface binds it. Whether the guest would dissolve or precipitate isn't tested.", "known_errors": "In our tests on 6 cases at interfaces, twice the area moved the lowest segregation energy by 0.04 eV on average (8% of the mean size, and at most 0.11 eV), and the change in the work of separation by 0.07 eV on average (8% of the mean size, and at most 0.18 eV). Harder searches on other potentials found a form over 0.05 eV lower, in the bulk or at the interface, in none of 20 random cases, and on the faces in 4 of 20. None of those tests had a compound wire or SiO2. ", "lab_check": "Too few measurements could be compared to pass or fail our segregation energies at interfaces. Against the only one, a loosely measured enthalpy at Al's interface with Al₂O₃, r²SCAN bound the guest too weakly, by 57% of the measured size.", "clean_interface": {"method": "r²SCAN", "surface_cells_of_wire_and_partner": [14, 13], "angle_between_their_shortest_lattice_vectors_deg": 0.8, "wire_strain_percent": 0, "partner_principal_strains_percent": [0.2, -2.7], "wire_thickness_A": 12.5, "partner_thickness_A": 8.9, "wire_atoms_in_a_full_layer": 14, "wire_atoms_added_at_the_interface": -1, "wires_outer_layers": [{"atoms": 13, "spacing_from_the_partners_first_layer_A": 1.27}], "pairs_across_the_interface": {"Mo-N": {"shortest_A": 2.07, "within_2.7_A": {"pairs_per_nm2": 39.7, "mean_A": 2.13}}, "Mo-Ti": {"shortest_A": 2.92, "within_3.77_A": {"pairs_per_nm2": 39.7, "mean_A": 3.05}}}, "work_of_separation_J_m2": 5.24, "parted_face": "The faces keep the interface's own arrangement or number of atoms, so they aren't both perfect.", "work_of_adhesion_against_a_perfect_face_J_m2": 4.75, "work_of_parting_one_layer_within_the_wire_J_m2": 5.84, "found_by": "learned potentials' searches over translations and the number of the wire's atoms, with the lowest forms relaxed in r²SCAN. The orientation and termination were chosen, and the interface was kept sharp."}, "in_the_perfect_crystal": [{"form": "interstitial", "r²SCAN": {"nearest_site_of_the_clean_cell_A": 1.58, "guest_to_neighbours_A": {"Mo": [1.93, 1.93, 2.19, 2.19, 2.19, 2.19]}, "guest_Voronoi_volume_A3": 9.2, "largest_move_of_the_host_A": 0.35, "guest_Bader_charge_e": -1.54}}, {"form": "in place of Mo", "r²SCAN": {"site_without_the_guest": {"neighbours": "14 Mo at a mean 2.91 Å", "Voronoi_volume_A3": 15.6}, "guest_off_that_site_A": 1.37, "guest_to_neighbours_A": {"Mo": [2.03, 2.12, 2.12, 2.12, 2.12]}, "guest_Voronoi_volume_A3": 12.8, "largest_move_of_the_host_A": 0.25, "guest_Bader_charge_e": -1.41, "above_the_lowest_eV": 1.05}}], "at_the_interface": [{"form": "interstitial, 1.7 Å from the plane", "such_places_per_nm2": 1.02, "r²SCAN": {"nearest_site_of_the_clean_cell_A": 1.88, "guest_to_neighbours_A": {"Mo": [2.04, 2.07, 2.1, 2.11, 2.14, 2.18], "N": [2.81, 2.9, 2.95]}, "guest_Voronoi_volume_A3": 9.3, "largest_move_of_the_host_A": 0.19, "guest_Bader_charge_e": -1.55, "segregation_energy_eV": -1.87}}, {"form": "interstitial, 1.7 Å from the plane", "such_places_per_nm2": 1.02, "r²SCAN": {"nearest_site_of_the_clean_cell_A": 1.79, "guest_to_neighbours_A": {"Mo": [2.03, 2.08, 2.09, 2.11, 2.13, 2.19]}, "guest_Voronoi_volume_A3": 9.3, "largest_move_of_the_host_A": 0.25, "guest_Bader_charge_e": -1.54, "segregation_energy_eV": -1.82}}, {"form": "interstitial, 1.7 Å from the plane", "such_places_per_nm2": 1.02, "r²SCAN": {"nearest_site_of_the_clean_cell_A": 1.95, "guest_to_neighbours_A": {"Mo": [2.05, 2.06, 2.08, 2.14, 2.16, 2.17], "N": [2.8, 2.93, 2.93]}, "guest_Voronoi_volume_A3": 9.3, "largest_move_of_the_host_A": 0.2, "guest_Bader_charge_e": -1.54, "segregation_energy_eV": -1.81}}, {"form": "interstitial, 1.7 Å from the plane", "such_places_per_nm2": 1.02, "r²SCAN": {"nearest_site_of_the_clean_cell_A": 1.73, "guest_to_neighbours_A": {"Mo": [2.01, 2.07, 2.11, 2.12, 2.13, 2.19]}, "guest_Voronoi_volume_A3": 9.3, "largest_move_of_the_host_A": 0.31, "guest_Bader_charge_e": -1.54, "segregation_energy_eV": -1.67}}, {"form": "interstitial, 1.7 Å from the plane", "such_places_per_nm2": 1.02, "r²SCAN": {"nearest_site_of_the_clean_cell_A": 1.89, "guest_to_neighbours_A": {"Mo": [2.02, 2.06, 2.08, 2.16, 2.18, 2.19]}, "guest_Voronoi_volume_A3": 9.4, "largest_move_of_the_host_A": 0.26, "guest_Bader_charge_e": -1.54, "segregation_energy_eV": -1.64}}, {"form": "interstitial, 1.8 Å from the plane", "such_places_per_nm2": 1.02, "r²SCAN": {"nearest_site_of_the_clean_cell_A": 1.82, "guest_to_neighbours_A": {"Mo": [1.98, 2.02, 2.05, 2.07, 2.11], "N": [2.49]}, "guest_Voronoi_volume_A3": 9.4, "largest_move_of_the_host_A": 0.2, "guest_Bader_charge_e": -1.49, "segregation_energy_eV": -1.13}}], "lowest_form": {"segregation_energy_eV": {"r²SCAN": -1.87, "PBEsol": -1.69, "RPBE": -1.6}, "agreement": "The methods agree on the sign. In r²SCAN, PBEsol and RPBE the interface binds the guest. They span 0.27 eV, or 14% of the largest."}, "cohesion": {"method": "The cell is parted between its two materials by 13 Å of vacuum, with a dipole correction, and relaxed. The change in the work of separation is the guest's energy on the faces less that in its lowest form at the interface (Rice and Wang's measure), so a positive one strengthens it and a negative one embrittles it. This is ideal brittle parting, with no plasticity, and it matters only as far as the guest gathers there. r²SCAN relaxed 13 of the potential's forms on the faces. Places that would also send a loosely bound Mo atom of the face to the perfect crystal aren't counted. The two materials stay joined at the cell's second interface.", "lab_check": "This sort missed its lab check, of the sign of a guest's effect on adhesion. With the guest in the lowest form that counted on either face, r²SCAN (in some cases r²SCAN+rVV10) had the right sign in 12 of 13 cases where it lowers a measured adhesion, and in 6 of 11 where it raises one (3 of 11 before we found values on oxides' faces unsound, and stopped counting them). With the guest kept on the wire's face those were 9 of 13 and 9 of 11. Most of the measurements are loose, and a bare face can be far more reactive than a real one.", "doubts": ["Some of these results are doubtful; see the notes after them."], "with_the_guest_on_the_face_of_the_wire": {"form": "added, 1.0 Å beyond the outermost plane of the face of Mo", "r²SCAN": {"guest_to_neighbours_A": {"Mo": [1.92, 1.93, 2.1]}, "largest_move_of_the_host_A": 1.47, "guest_Bader_charge_e": -1.29, "change_in_work_function_eV": 0.09, "segregation_energy_eV": -2.87}, "change_in_work_of_separation_eV_per_guest": {"r²SCAN": -1.0, "PBEsol": -0.98, "RPBE": -1.21}, "at_this_coverage": {"r²SCAN": {"J_m2": -0.16, "percent_of_the_clean_work": -3.1}}, "agreement": "The methods agree on the sign. In r²SCAN, PBEsol and RPBE it lowers the work of separation of the interface. They span 0.23 eV, or 19% of the largest."}, "with_the_guest_on_the_face_of_the_other_material": {"form": "added, 2.1 Å beyond the outermost plane of the face of TiN", "r²SCAN": {"guest_to_neighbours_A": {"N": [1.09]}, "largest_move_of_the_host_A": 1.06, "guest_Bader_charge_e": 0.17, "change_in_work_function_eV": -0.79, "segregation_energy_eV": -0.14}, "change_in_work_of_separation_eV_per_guest": {"r²SCAN": 1.73, "PBEsol": 1.21, "RPBE": 0.75}, "at_this_coverage": {"r²SCAN": {"J_m2": 0.28, "percent_of_the_clean_work": 5.4}}, "agreement": "The methods agree on the sign. In r²SCAN, PBEsol and RPBE it raises the work of this parting, which isn't the easiest. They span 0.98 eV, or 57% of the largest."}, "notes_on_the_results": {"doubts": ["So its faces are metastable, and the value of a guest that disturbs them is unsure by up to about 1.4 eV."]}}, "structure": {"about": "The lowest form at the interface, relaxed in r²SCAN, in Å, from the guest outwards. The interface is normal to z.", "cell": [[7.276, 2.573, 0.0], [-1.819, 12.863, 0.0], [-0.276, -3.55, 21.373]], "atoms": "N 0.00 0.00 0.00; Mo -1.36 0.81 -1.29; Mo 1.51 0.75 -1.20; Mo -1.64 -0.81 1.02; Mo 1.58 -0.87 1.09; Mo -0.20 -1.76 -1.20; Mo -0.08 1.92 1.02; N -0.02 -1.55 2.34; N 1.39 0.97 2.35; N -1.51 0.97 2.34; Mo 2.51 -1.84 -1.24; Mo 0.09 -3.34 1.09; Mo 2.84 1.81 1.09; Mo 0.50 3.29 -1.24; Mo 0.56 -0.55 -3.48; Ti -0.01 0.14 3.61; Mo -2.98 1.83 1.05; Mo -3.01 -1.80 -1.26; Mo -0.37 2.00 -3.48; N -2.97 -1.58 2.40; Mo -2.18 -0.57 -3.48; N 3.01 -1.59 2.40; Mo -2.27 3.28 -1.22; N -0.03 3.56 2.36; Mo -2.85 -3.32 1.09; Ti -1.41 -2.41 3.64; Ti 1.52 -2.40 3.62; Mo 0.55 -4.43 -1.27; Mo 2.36 2.01 -3.49; Ti 2.92 0.16 3.65; Ti -2.93 0.15 3.65; Mo 3.11 -3.36 1.10; Mo 1.44 4.40 1.05; Ti 1.43 2.69 3.64; Ti -1.51 2.70 3.62; Mo -1.44 4.42 1.04; Mo 3.25 3.28 -1.23; Mo 3.28 -0.55 -3.47; Mo -1.26 -3.12 -3.48; Mo 1.45 -3.12 -3.49; N -1.36 -4.11 2.36; N 1.60 -4.10 2.34; Mo -2.11 -4.38 -1.23; N 1.47 -0.70 4.83; N -1.46 -0.70 4.84; Mo -3.13 2.01 -3.49; N 2.87 3.55 2.37; N -2.93 3.56 2.34; N -0.04 1.85 4.83; Mo 3.23 -4.47 -1.28; N 0.09 -3.27 4.79; Mo -1.26 0.71 -5.70; Mo -1.31 4.57 -3.48; Mo 1.42 4.57 -3.47; N 2.88 1.86 4.85; Mo 1.47 0.71 -5.72; N -2.97 1.85 4.82; Mo -0.46 5.82 -1.23; Mo -0.37 -1.85 -5.72; Mo -1.15 -5.88 1.09; Ti 0.16 -4.97 3.57; Mo 1.84 -5.84 1.08; Ti 0.03 -1.57 6.06; Mo -4.32 4.44 1.03; Mo 4.18 -3.13 -3.49; Ti 1.42 1.00 6.11; Mo 2.28 5.81 -1.22; Ti -0.09 5.27 3.56; Ti -1.49 1.00 6.12; Mo 2.34 -1.85 -5.71; N -2.85 -3.27 4.83; N 3.05 -3.28 4.77; Mo 0.54 3.28 -5.68; N 1.38 4.42 4.80; Mo -0.38 -5.71 -3.48; N -1.55 4.43 4.78; N 1.44 6.15 2.32; Ti -2.80 -4.96 3.60; Mo -3.17 5.83 -1.26; Mo -3.09 -1.85 -5.72; Ti 3.12 -4.98 3.55; Mo -2.19 3.28 -5.67; Ti 2.98 -1.58 6.04; Ti -2.91 -1.58 6.09; Ti 2.84 5.28 3.60; Mo -4.03 4.57 -3.48; Ti -0.08 3.57 6.07; N 0.32 -6.70 2.32; Mo 0.51 -4.42 -5.68; Mo 3.28 3.27 -5.69; N -0.02 0.14 7.37; Ti -1.35 -4.15 6.01; Ti 1.60 -4.13 6.01; Mo -2.22 -4.41 -5.70; N -2.66 -6.69 2.32; Ti 2.85 3.57 6.09; Ti -3.01 3.56 6.05; N -1.28 -5.85 4.75; N 1.67 -5.85 4.75; N 1.53 -2.42 7.27; N -1.42 -2.42 7.31; Mo 3.24 -4.42 -5.68; N 2.92 0.14 7.33; N -2.94 0.14 7.36; Mo 0.52 7.14 -3.47; N -1.53 2.72 7.33; N 1.39 2.71 7.36; Mo 0.52 -0.56 -8.01; Mo -0.39 5.86 -5.66; Mo -0.36 2.00 -7.96; Mo -2.20 -0.56 -7.97; Ti -1.21 -7.56 3.55; Mo 2.34 5.86 -5.66; Mo 2.35 2.02 -7.96; Mo 3.27 -0.58 -8.01; Mo -1.26 -3.17 -7.97; Mo 1.45 -3.17 -7.94; Ti 1.49 -0.72 8.53; Mo -3.11 1.98 -7.88; Ti 1.32 6.14 6.03; Mo -3.12 5.86 -5.68; Ti -1.46 -0.68 8.60; N 0.15 -4.99 7.21; Ti -0.08 1.87 8.63; N -0.13 5.31 7.24; Ti 0.22 -6.72 6.01; Ti 0.09 -3.30 8.47; Mo -1.29 4.55 -7.86; Mo 1.44 4.55 -7.87; N -2.80 -5.00 7.24; Ti -3.01 1.90 8.52; Ti 2.88 1.88 8.58; N 3.09 -4.98 7.20; Ti -2.72 -6.72 6.01; N 2.80 5.30 7.27; Mo 4.17 -3.17 -7.93; Ti -2.84 -3.31 8.51; Ti 3.05 -3.29 8.46; Ti 1.32 4.48 8.47; Ti -1.61 4.50 8.43; N 0.03 -1.70 9.75; Mo -4.02 4.58 -7.86; N 1.57 0.88 9.83; N -2.67 -8.43 4.76; N -1.62 1.10 9.96; Mo -0.40 -1.93 -10.10; N 2.92 -1.73 9.76; Ti -1.29 -5.83 8.44; N -2.83 -1.74 9.79; Ti 1.63 -5.80 8.41; Mo -1.13 0.78 -10.30; Mo 1.58 0.81 -10.28; N -0.20 3.77 9.82; N -1.25 -7.56 7.21; N 1.56 -4.19 9.60; Mo 2.28 -1.94 -10.16; N -1.37 -4.25 9.64; Mo 0.53 7.16 -7.83; Mo -3.07 -1.93 -10.12; Mo -2.29 3.17 -10.04; Mo 0.42 3.43 -10.27; Mo -2.21 7.14 -7.90; N 2.67 3.77 9.86; N -3.06 3.74 9.77; Mo 0.47 -4.56 -10.22; Mo 3.31 3.35 -10.26; Mo -2.29 -4.60 -10.23; Mo -0.29 5.94 -9.97; N 0.20 -6.63 9.66; Mo 2.33 5.83 -10.06; Mo -2.97 5.73 -10.15; N -2.75 -6.70 9.61; Ti -2.72 -8.37 8.40; N 3.16 -6.56 9.76; Mo 1.48 8.32 -10.19"}, "run_times": ["relaxations with the learned potential PET-MAD, which propose the guest's sites, 3 runs (128 to 174 atoms): 62 to 335 s each on 16 vCPUs (AMD EPYC, Intel Xeon).", "r²SCAN relaxation, 13 runs (128 to 175 atoms): 151 to 922 s each on 8 vCPUs (AMD EPYC, Intel Xeon).", "r²SCAN single point, with a search for lower electronic states, in the DFT code, 13 runs (128 to 175 atoms): 35 to 113 s each on one H200.", "PBEsol stresses of the perfect crystal, for its lattice, in the DFT code (1 atoms): 5 s on 16 vCPUs (AMD EPYC).", "PBEsol single point, with a search for lower electronic states, in the DFT code, 3 runs (128 to 175 atoms): 269 to 706 s each on 16 vCPUs (AMD EPYC, Intel Xeon).", "RPBE stresses of the perfect crystal, for its lattice, in the DFT code (1 atoms): 4 s on 16 vCPUs (AMD EPYC).", "RPBE single point, with a search for lower electronic states, in the DFT code, 3 runs (128 to 175 atoms): 164 to 427 s each on 16 vCPUs (AMD EPYC).", "r²SCAN single point, with a search for lower electronic states, in the DFT code (174 atoms): 954 s on 16 vCPUs (AMD EPYC).", "PBEsol single point, with a search for lower electronic states, in the DFT code, 5 runs (174 to 175 atoms): 30 to 35 s each on one H200.", "RPBE single point, with a search for lower electronic states, in the DFT code, 5 runs (174 to 175 atoms): 33 to 40 s each on one H200.", "r²SCAN relaxation, 15 runs (174 to 175 atoms): 18 to 33 s each on one H200.", "r²SCAN relaxation, 9 runs (173 to 175 atoms): 430 to 2,739 s each on 16 vCPUs (AMD EPYC, Intel Xeon, Intel Xeon 6975P-C).", "r²SCAN relaxation, 2 runs (173 to 174 atoms): 22 to 33 s each on one H100.", "r²SCAN single point, with a search for lower electronic states, in the DFT code, in which at least one calculation stopped for want of memory: 143 s on 16 vCPUs (Intel Xeon).", "r²SCAN single point, with a search for lower electronic states, in the DFT code (175 atoms): 3,401 s on 32 vCPUs (Intel Xeon).", "PBEsol single point, with a search for lower electronic states, in the DFT code, in which at least one calculation stopped for want of memory: 151 s on 16 vCPUs (Intel Xeon).", "PBEsol single point, with a search for lower electronic states, in the DFT code (175 atoms): 910 s on 32 vCPUs (AMD EPYC 9755).", "RPBE single point, with a search for lower electronic states, in the DFT code, in which at least one calculation stopped for want of memory: 216 s on 16 vCPUs (Intel Xeon).", "RPBE single point, with a search for lower electronic states, in the DFT code (175 atoms): 500 s on 32 vCPUs (Intel Xeon)."]}